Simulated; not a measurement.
{"formula": "YAg3Al2", "space_group": "Cmcm", "property": "relaxed structure and formation energy", "method": {"name": "r²SCAN", "program": "dft", "known_error": "On alloys and other crystals with few anions or none in our tests, it missed measured formation enthalpies by 0.05 eV per atom and volumes by 1.5% on average. Its competing phases and elements may have used any of our builds. Put on one zero, their energies agreed within 0.13 meV per atom in nine of ten, but about one magnetic run in fifty ended in another state."}, "notes": ["The hull is built from a list of measured and predicted phases of these elements, in the same method. Most of those were relaxed by a learned potential and then loosely by DFT, which in a few left the potential's cell as it was.", "In our tests the cohesive energies of 22 transition metals missed by 0.4 eV per atom on average, and a compound carries its elements' errors in proportion.", "The states at the Fermi level are averaged over about 0.1 eV.", "A label such as Ag1 counts that element's sites, in the structure's order.", "The formation energy is relative to hcp Y (ferromagnetic in r²SCAN, unlike the real metal; the moments lower that metal by about 40 meV per Y atom), fcc Ag and fcc Al."], "structure": {"cell": {"a": 9.877, "b": 8.474, "c": 5.55}, "sites": [["Y", "4c", 0, 0.1528, 0.25], ["Ag", "4c", 0, 0.5152, 0.25], ["Ag", "8g", 0.1623, 0.779, 0.25], ["Al", "8e", 0.2727, 0, 0]], "relaxed_in": "r²SCAN", "before_relaxation": {"source": "a guess, made by putting other elements into a known structure and scaling its cell", "space_group": "Cmcm", "cell": {"a": 10.203, "b": 8.502, "c": 5.448}, "sites": [["Y", "4c", 0, 0.1895, 0.25], ["Ag", "4c", 0, 0.5603, 0.25], ["Ag", "8g", 0.1796, 0.7972, 0.25], ["Al", "8e", 0.2913, 0, 0]]}}, "values": {"formation_energy_eV_per_atom": -0.233, "energy_above_hull_meV_per_atom": 105, "cohesive_energy_eV_per_atom": 3.55, "band_gap_eV": 0.0, "states_at_fermi_level_per_eV_per_atom": 0.49, "unenhanced_sommerfeld_coefficient_mJ_per_K2_per_mol_of_atoms": 1.15, "density_g_per_cm3": 6.67, "volume_Å3_per_atom": 19.36, "magnetic_order": "none", "dimensions_of_bonding": 3, "is_polar": false, "nearest_neighbours_Å": {"Ag–Al": 2.57, "Y–Ag": 3.07}, "neighbours": {"Y": "9 Ag at 3.07 to 3.55 Å, 4 Al at 3.30 Å and 2 Y at 3.80 Å", "Ag1": "4 Al at 2.64 Å, 4 Ag (2 at 2.75 and 2 at 2.79 Å) and 1 Y at 3.07 Å", "Ag2": "4 Al (2 at 2.57 and 2 at 2.82 Å), 4 Ag (1 at 2.75, 1 at 3.21 and 2 at 3.31 Å) and 4 Y (2 at 3.26, 1 at 3.50 and 1 at 3.55 Å)", "Al": "6 Ag (2 at 2.57, 2 at 2.64 and 2 at 2.82 Å), 2 Al at 2.78 Å and 2 Y at 3.30 Å"}, "lowest_mixture_of_other_formulas": [{"formula": "Y2Ag4Al3", "space_group": "C2/m", "share_of_atoms": 0.553, "formation_energy_eV_per_atom": -0.415, "structure_is_from": "our own calculations"}, {"formula": "YAg8Al4", "space_group": "I4/mmm", "share_of_atoms": 0.342, "formation_energy_eV_per_atom": -0.208, "structure_is_from": "OQMD"}, {"formula": "Y2Ag5Al5", "space_group": "Pmmm", "share_of_atoms": 0.105, "formation_energy_eV_per_atom": -0.354, "structure_is_from": "OQMD"}], "energy_above_that_mixture_meV_per_atom": 105}, "notes_on_the_results": {"notes": ["DFT reaches this structure both by itself and after a learned potential has taken the relaxation's first steps. No distortion of lower symmetry was looked for, except any that an order of spins or orbitals brings, so the crystal may be unstable against one.", "Another structure of this formula, one built by analogy with a form of CeAg₃Al₂, in space group Cmmm, lies 89 meV per atom below the crystal. That structure has a formation energy of −0.321 eV per atom and 19.0 Å³ per atom, and is listed with 6 atoms in its primitive cell. On its own mesh of k-points, that structure's gap is zero in r²SCAN.", "No lower state came from starting with parallel or opposed spins."]}, "run_times": {"relaxation_and_ground_state": ["The learned potential PET-MAD, first guess at the structure, which DFT may not use (12 atoms): 17 s on 4 vCPUs (AMD EPYC).", "r²SCAN single point, 7 runs (12 atoms): from 11 s (128 k-points, light settings) to 48 s (128 k-points, spin-polarised, light settings) on 4 vCPUs (Intel Xeon), summing to 3.0 min.", "r²SCAN single point, 5 runs: from 14 s (12 atoms, 420 k-points) to 44 s (24 atoms, 64 k-points, spin-polarised, light settings) on 16 vCPUs (Intel Xeon), summing to 2.6 min.", "r²SCAN relaxation, 2 runs (12 atoms): 11 s (180 k-points, 6 steps) and 33 s (420 k-points, 5 steps) on 16 vCPUs (Intel Xeon).", "r²SCAN relaxation (12 atoms, 75 k-points, 8 steps): 26 s on 4 vCPUs (Intel Xeon).", "r²SCAN single point with band energies (12 atoms, 192 k-points, bands at 171 k-points): 17 s on 16 vCPUs (Intel Xeon).", "Together these used 73 vCPU-minutes."]}}